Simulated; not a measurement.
{"formula": "Fe2Ti3V(PO4)6", "space_group": "P1", "property": "relaxed structure and formation energy", "method": {"name": "r²SCAN+U (U = 2.5 eV on Fe, 1.4 eV on Ti and 1 eV on V)", "program": "dft", "known_error": "On oxides and halides with a U in our tests, it missed measured formation enthalpies by 0.03 eV per atom and volumes by 1% on average. Its competing phases and elements may have used one too. Put on one zero, their energies agreed within 0.13 meV per atom in nine of ten, but about one magnetic run in fifty ended in another state."}, "notes": ["A learned potential took the relaxation's first steps, and DFT finished it. No distortion of lower symmetry was looked for, except any that an order of spins or orbitals brings, so the crystal may be unstable against one.", "The hull is built from a list of measured and predicted phases of these elements, in the same method. Most of those were relaxed by a learned potential and then loosely by DFT, which in a few left the potential's cell as it was.", "The energies of the metals with a U, and of O₂, F₂ and Cl₂, each have a shift that is fitted to measured formation enthalpies.", "A label such as Fe1 counts that element's sites, in the structure's order.", "The formation energy is relative to Fe's fitted energy, Ti's fitted energy, V's fitted energy, black P (measured enthalpies usually start from red P or else from white P, which lies higher) and O₂'s fitted energy.", "In our tests on oxides, the gap in r²SCAN with a U missed measured ones by 0.5 eV on average, and was about as often too wide as too narrow.", "r²SCAN+U can choose the wrong magnetic order, or give one to a crystal that really has none.", "With a U, an order of the d orbitals can distort a crystal far more than it really does."], "caution": "Some of these results are doubtful; see the notes after them.", "structure": {"cell": {"a": 8.43, "b": 8.528, "c": 8.538, "alpha": 60.52, "beta": 60.88, "gamma": 60.9}, "sites": [["Fe", "1a", 0, 0, 0], ["Fe", "1a", 0.4985, 0.4993, 0.4973], ["Ti", "1a", 0.1442, 0.1462, 0.1465], ["Ti", "1a", 0.3581, 0.3591, 0.3567], ["Ti", "1a", 0.855, 0.8543, 0.8535], ["V", "1a", 0.6404, 0.6393, 0.6402], ["P", "1a", 0.0402, 0.4567, 0.7516], ["P", "1a", 0.2509, 0.9562, 0.5461], ["P", "1a", 0.4523, 0.7536, 0.037], ["P", "1a", 0.5479, 0.2503, 0.9571], ["P", "1a", 0.7513, 0.0385, 0.4547], ["P", "1a", 0.9531, 0.5451, 0.2501], ["O", "1a", 0.0078, 0.3838, 0.1806], ["O", "1a", 0.0595, 0.2628, 0.9148], ["O", "1a", 0.088, 0.9339, 0.7407], ["O", "1a", 0.108, 0.5116, 0.3146], ["O", "1a", 0.1809, 0.0089, 0.3843], ["O", "1a", 0.2363, 0.4496, 0.593], ["O", "1a", 0.2549, 0.9155, 0.0603], ["O", "1a", 0.3128, 0.112, 0.5121], ["O", "1a", 0.3859, 0.1795, 0.0088], ["O", "1a", 0.4092, 0.762, 0.5538], ["O", "1a", 0.4464, 0.594, 0.2306], ["O", "1a", 0.4869, 0.6955, 0.8805], ["O", "1a", 0.5138, 0.3115, 0.112], ["O", "1a", 0.554, 0.4096, 0.7632], ["O", "1a", 0.5927, 0.2323, 0.4464], ["O", "1a", 0.6128, 0.8257, 0.9875], ["O", "1a", 0.6926, 0.8806, 0.4883], ["O", "1a", 0.7447, 0.0881, 0.9361], ["O", "1a", 0.7569, 0.5508, 0.4071], ["O", "1a", 0.8224, 0.9881, 0.6149], ["O", "1a", 0.8843, 0.4921, 0.6873], ["O", "1a", 0.9136, 0.0628, 0.2596], ["O", "1a", 0.9348, 0.7389, 0.0863], ["O", "1a", 0.9892, 0.6165, 0.8212]], "relaxed_in": "r²SCAN+U (U = 2.5 eV on Fe, 1.4 eV on Ti and 1 eV on V)", "before_relaxation": {"source": "a calculated one from the Materials Project", "space_group": "R3", "cell": {"a": 8.687, "c": 20.891}, "sites": [["Fe", "3a", 0, 0, 0], ["Fe", "3a", 0, 0, 0.5004], ["Ti", "3a", 0, 0, 0.1437], ["Ti", "3a", 0, 0, 0.356], ["Ti", "3a", 0, 0, 0.8536], ["V", "3a", 0, 0, 0.6399], ["P", "9b", 0.0395, 0.3726, 0.4151], ["P", "9b", 0.0415, 0.6686, 0.9156], ["O", "9b", 0.0043, 0.8125, 0.3094], ["O", "9b", 0.005, 0.1917, 0.8093], ["O", "9b", 0.0186, 0.1839, 0.4237], ["O", "9b", 0.0236, 0.8379, 0.9231], ["O", "9b", 0.1339, 0.4648, 0.355], ["O", "9b", 0.1532, 0.6797, 0.8565], ["O", "9b", 0.163, 0.6876, 0.2389], ["O", "9b", 0.1671, 0.4852, 0.7453]]}}, "values": {"formation_energy_eV_per_atom": -2.634, "energy_above_hull_meV_per_atom": 6, "band_gap_eV": 0.76, "gap_is_direct": true, "least_direct_gap_eV": 0.76, "density_g_per_cm3": 3.29, "volume_Å3_per_atom": 12.27, "magnetic_order": "ferrimagnetic", "kind_of_order_is_decided_in_this_method": false, "net_moment_μB_per_formula_unit": 5.0, "dimensions_of_bonding": 3, "is_polar": true, "nearest_neighbours_Å": {"P–O": 1.5, "Ti–O": 1.86, "V–O": 1.94, "Fe–O": 2.12}, "neighbours": {"Fe1 and Fe2": "6 O at 2.12 to 2.23 Å", "Ti1 and Ti3": "6 O at 1.86 to 2.07 Å [TiO₆ octahedron, uneven bonds, angles 78 to 98°]", "Ti2": "6 O at 1.97 to 2.11 Å [TiO₆ octahedron, angles 80 to 100°]", "V": "6 O at 1.94 to 2.09 Å [VO₆ octahedron, angles 80 to 98°]", "P1, P2, P3, P4, P5 and P6": "4 O at 1.50 to 1.56 Å", "O1, O4, O5, O8, O9, O13, O16, O20 and O24": "1 P at 1.51 to 1.54 Å and 1 Ti at 1.86 to 1.97 Å (P–O–Ti 151 to 157°)", "O2, O3, O6, O7, O11, O15, O18, O22 and O23": "1 P at 1.53 to 1.56 Å, 1 Ti at 2.01 to 2.11 Å and 1 Fe at 2.13 to 2.23 Å", "O10, O14 and O19": "1 P at 1.54 Å, 1 V at 2.02 to 2.09 Å and 1 Fe at 2.12 to 2.22 Å", "O12, O17 and O21": "1 P at 1.50 to 1.51 Å and 1 V at 1.94 to 1.97 Å (P–O–V 153 to 154°)"}, "shortest_distances_of_other_pairs_Å": {"Fe–Ti": 2.91, "Fe–V": 2.93}, "lowest_mixture_of_other_formulas": [{"formula": "FeTi4(PO4)6", "space_group": "R-3", "share_of_atoms": 0.486, "formation_energy_eV_per_atom": -2.76, "structure_is_from": "the Materials Project"}, {"formula": "Fe3(PO4)2", "space_group": "P2_1/c", "share_of_atoms": 0.181, "formation_energy_eV_per_atom": -2.156, "structure_is_from": "the Materials Project"}, {"formula": "TiPO4", "space_group": "Cmcm", "share_of_atoms": 0.167, "formation_energy_eV_per_atom": -2.883, "structure_is_from": "the Materials Project"}, {"formula": "VPO4", "space_group": "Cmcm", "share_of_atoms": 0.167, "formation_energy_eV_per_atom": -2.574, "structure_is_from": "the Materials Project"}], "energy_above_that_mixture_meV_per_atom": 6}, "notes_on_the_results": {"notes": ["The crystal's relaxation began in space group R3 with 36 atoms in the primitive cell, and didn't keep that symmetry.", "Through its 6 O, Fe1 shares faces with 2 Ti, and corners with 6 P. Through its 6 O, Fe2 shares faces with 1 Ti and 1 V, and corners with 6 P. Through its 6 O, each Ti shares a face with 1 Fe, and corners with 6 P. Through its 6 O, V shares a face with 1 Fe, and corners with 6 P. Through its 4 O, each P shares corners with 2 Fe, 3 Ti and 1 V.", "Another structure of this formula, one from the Materials Project in space group R3, is level with the crystal, and has nearly the same volume.", "The magnetic order is undecided, since the lowest states are too close to rank with confidence.", "Occupations of the d shells' natural orbitals, out of 1 for each spin, with U = 2.5 eV on Fe and 1.4 eV on Ti and 1 eV on V: Fe1, majority 1.00 × 2, 0.99 × 3 and minority 0.98, 0.09, 0.06, 0.02 × 2; Fe2, majority 1.00 × 2, 0.99 × 3 and minority 0.99, 0.09, 0.06, 0.04, 0.02; Ti1, majority 0.27 × 2, 0.20, 0.17 × 2 and minority 0.27, 0.26, 0.17 × 2, 0.14; Ti2, majority 0.92, 0.21, 0.20, 0.11 × 2 and minority 0.20, 0.19, 0.10 × 2, 0.06. Other sites are left out.", "The electrons with a U may settle in several states, and this is the lowest that a search found in this cell. The orbitals with a U have less symmetry than the starting structure, and the atoms were free to follow.", "The band gap is direct, at the zone-boundary point k = (0.5, 0.5, 0.5). Both edges of the gap belong to the minority spin. Here k is in the reciprocal axes of the conventional cell."]}, "run_times": {"relaxation_and_ground_state": ["The learned potential PET-OMat, first guess at the structure, which DFT may not use (36 atoms): 9 s on 4 vCPUs (Intel Xeon).", "r²SCAN+U single point (36 atoms, 3×3×3 k-mesh, spin-polarised): 69 s on 4 vCPUs (AMD EPYC 9R45).", "r²SCAN+U single point (36 atoms, 3×3×3 k-mesh, spin-polarised): 9.7 min on 16 vCPUs (AMD EPYC).", "r²SCAN+U search for the lowest filling of the orbitals, 3 runs (36 atoms, spin-polarised, light settings): from 7.2 min (8 k-points) to 27 min (9 k-points) on 4 vCPUs, summing to 47 min.", "r²SCAN+U single point, 4 runs (36 atoms, 3×3×3 k-mesh, spin-polarised): 2.1 to 17 min each on 4 vCPUs, summing to 28 min.", "r²SCAN+U single point, 75 runs: from 27 s (36 atoms, 3×3×3 k-mesh, spin-polarised, light settings) to 12 min (72 atoms, 72 k-points, spin-polarised) on 16 vCPUs, summing to 3.2 h.", "r²SCAN+U relaxation, 8 runs (spin-polarised): from 2.1 min (36 atoms, 48 k-points, 5 steps) to 15 min (36 atoms, 98 k-points, 15 steps) on 16 vCPUs (AMD EPYC), summing to 64 min.", "r²SCAN+U relaxation (36 atoms, 48 k-points, spin-polarised, 10 steps): 17 s on one H100 GPU.", "r²SCAN+U single point with band energies, 3 runs (36 atoms, 144 k-points, spin-polarised): from 2.6 min (bands at 15 k-points) to 5.0 min (bands at 230 k-points) on 16 vCPUs (AMD EPYC), summing to 12 min.", "Together these used 79 vCPU-hours and 17 s of an H100."]}}